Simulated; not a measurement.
{"formula": "Sc4RuCu2Al", "space_group": "R-3m", "property": "optical response and colour of a metal", "method": {"name": "r²SCAN", "program": "dft", "known_error": "In our tests on 21 metals, its reflectance near 633 nm missed the measured one by 4 percentage points in the median, but by 19 to 28 in copper, TiN and AuAl₂, and in an earlier test by 38 in VN."}, "notes": ["The spectrum is that of independent particles, without local fields or spin–orbit coupling. The free electrons' damping isn't calculated, but taken as 0.1 eV. The transitions between bands are smeared by 0.1 eV, and their lifetimes, which would smooth peaks and dips, are left out.", "A reflectance is a flat surface's at normal incidence, and the colour is that of its mirror reflection in daylight. They and ε are means over polarisations. The film is free-standing and has that mean ε, and the sunlight is AM1.5G. The sphere is far smaller than the wavelength, and a value for a range is a mean over photon energy. The dip is the lowest clear local minimum from 390 to 750 nm, and its place is only rough.", "r²SCAN puts the filled d bands of Cu too high, so any transitions from them begin too low, in a true metal by some tenths of an eV.", "The lowest plasmon is taken as the first energy at which ε₁ rises through zero with an ε₂ under 2, or under 5 if that zero is sharp. The strongest peak of energy loss can lie far higher. Over 8 eV ε₁ often grazes zero, so the plasmon can be many eV wide, and another zero could have counted. Its energy hasn't been tested against measurement."], "structure": {"cell": {"a": 4.618, "c": 22.687}, "sites": [["Sc", "6c", 0, 0, 0.1181], ["Sc", "6c", 0, 0, 0.3697], ["Ru", "3a", 0, 0, 0], ["Cu", "6c", 0, 0, 0.2438], ["Al", "3b", 0, 0, 0.5]], "relaxed_in": "r²SCAN", "starting_structure": "a calculated one from the Alexandria database"}, "values": {"unscreened_plasma_energy_of_free_electrons_eV": 3.78, "least_unscreened_plasma_energy_over_polarisations_eV": 3.04, "polarisation_of_plasmon_and_onset": "across c", "lowest_plasmon_eV": 13.28, "interband_onset_eV": null, "reflectance_percent": {"450 nm": 50, "550 nm": 48, "633 nm": 46, "650 nm": 45}, "permittivity_at_633_nm": {"ε1": 3.9, "ε2": 16}, "dip_in_reflectance": {"wavelength_nm": 690, "reflectance_percent": 43}, "interband_ε2": {"0.5 eV": 96, "0.75 eV": 53, "1 eV": 24, "1.25 eV": 14, "1.5 eV": 11, "2 eV": 16, "3 eV": 11, "5 eV": 10}, "colour_CIELAB": {"L*": 75, "a*": 0, "b*": -2, "C*": 2}, "sunlight_absorbed_by_an_opaque_piece_percent": 43, "daylight_through_a_10_nm_film_percent": 28, "width_of_hyperbolic_range_eV": 0.0, "absorption_of_a_small_sphere_in_water_um2_per_um3": {"400 to 700 nm": 17, "700 to 1350 nm": 8.4}, "mean_interband_ε2_from_800_to_2500_nm": 34}, "ground_state": {"method": "r²SCAN", "program": "dft", "energy_above_hull_meV_per_atom": 17, "magnetic_order": "none"}, "notes_on_the_results": {"notes": ["The free electrons' plasma energy is 3.78 eV (4.1 across c and 3.0 along c). The plasmon is given for light polarised across c, where the crystal conducts best. That polarisation's ε₁ first rises through zero at 1.71 eV, but with an ε₂ of 10 that is too damped to count as a plasmon. The lowest zero that is sharp, or has little loss, is the plasmon at 13.28 eV.", "Up to 8 eV, the mean ε₂ of the transitions between bands has a local peak of 16 at 2.1 eV. For light polarised across c, the ε₂ of the transitions between bands is already over 1 at 0.3 eV, the lowest energy that is looked at, so no onset is given. A clear window, in which it stays under 1 just above the plasmon, is looked for only where the plasmon lies under 5 eV.", "At 633 nm, depending on the polarisation, it reflects 43% across c and 52% along c, a contrast of 9 points.", "Between 0.5 and 5 eV, a small sphere of it in water absorbs with its most prominent peak at 1.60 eV, where its cross-section for each volume is 14 μm² per μm³ and ε is −2.9 + 9.9i for the polarisation that absorbs most. By 5 eV that cross-section has risen further, to 52. The sphere's plasmon needs ε₁ near −3.5 and a small ε₂.", "From 1.38 eV to 1.71 eV, ε₁ is negative for one polarisation and positive for another, and that is the widest of several such stretches. But to count as hyperbolic it has to be larger in size than ε₂ in both, and no such range is 0.05 eV wide. Within that stretch it comes nearest at 1.57 eV, where ε is −3.8 + 9.9i across c and 6.1 + 16i along c."]}, "run_times": {"this_property": ["r²SCAN single point with independent-particle optics (8 atoms, 500 k-points, 119 bands, k·p interpolation between the k-points): 83 s on 4 vCPUs (AMD EPYC)."]}}